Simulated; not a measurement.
{"formula": "MgCoAs2O7", "space_group": "P2_1/c", "property": "altermagnetism and spin splitting", "method": {"name": "r²SCAN+U (U = 2.3 eV on Co)", "program": "dft", "known_error": "Its classing of a given order agreed with a second analysis for all 137 antiferromagnets in our tests, so it is as sure as the calculated order and structure."}, "notes": ["These values belong to the calculated collinear order, which may well not be the real one, and another order would have others.", "The remaining notes are on the crystal's structure and ground state.", "In our tests on oxides, the gap in r²SCAN with a U missed measured ones by 0.5 eV on average, and was about as often too wide as too narrow.", "r²SCAN+U can choose the wrong magnetic order, or give one to a crystal that really has none."], "caution": "Some of these results are doubtful; see the notes after them.", "structure": {"cell": {"a": 7.207, "b": 8.527, "c": 9.574, "beta": 114.76}, "sites": [["Mg", "4e", 0.2319, 0.0691, 0.1132], ["Co", "4e", 0.3061, 0.0572, 0.6719], ["As", "4e", 0.0457, 0.7361, 0.7318], ["As", "4e", 0.4776, 0.7291, 0.0366], ["O", "4e", 0.0169, 0.592, 0.6059], ["O", "4e", 0.0986, 0.5925, 0.177], ["O", "4e", 0.1471, 0.2446, 0.7139], ["O", "4e", 0.2427, 0.6667, 0.9009], ["O", "4e", 0.364, 0.2414, 0.5508], ["O", "4e", 0.4504, 0.5996, 0.612], ["O", "4e", 0.4765, 0.0797, 0.3394]], "relaxed_in": "r²SCAN+U (U = 2.3 eV on Co)", "starting_structure": "a calculated one from the Alexandria database"}, "values": {"is_altermagnet": false, "largest_spin_moment_within_a_sphere_μB": 2.57, "best_other_order_less_best_altermagnet_meV_per_magnetic_atom": -0.3}, "ground_state": {"method": "r²SCAN+U", "program": "dft", "energy_above_hull_meV_per_atom": 4, "magnetic_order": "antiferromagnetic"}, "notes_on_the_results": {"notes": ["In the calculated order, spins are opposed in all of the Co–Co pairs at 4.37 Å and in all at 4.97 Å. The real crystal's pattern can be another.", "It isn't an altermagnet, since an inversion takes one spin's atoms to the other's, which makes the two spins' bands the same at every k-point. Of the orders that were searched, the best altermagnet lies within 0.5 meV per Co of it, which is too close to rank. That compares the best order of each sort on the structure and k-points of the search's rougher runs, and so leaves out what each gains by relaxing."]}}